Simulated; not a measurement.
{"material": "amorphous SiO₂/largely crystalline HfO₂ with an oxide layer of 75% Na and 25% Ti", "family": "dipole layers between amorphous silica and largely crystalline hafnia", "design": {"dopant": "Ti", "codopant": "Na", "share": 75}, "added_cations_1e14_per_cm2": {"Na": 5.44, "Ti": 1.81}, "method": "Learned potentials made this structure. NEP89 quenched the two films, and PET-MAD relaxed them, and then, with every mass set to 25 u, melted the middle of the stack at 5000 K, held it at 3200 K for 4.5 ps, cooled it to 1400 K in 9 ps and then to 100 K, and relaxed it. r²SCAN at 500 eV (PAW, Γ point, dipole correction) then relaxed it for up to 12 steps, towards 0.12 eV/Å. Atoms tagged 0 stayed where the potentials put them, and those tagged 2 moved as one body. The undoped stacks' and crystalline oxides' values were calculated beforehand in the DFT code, with the same PAW files. A threshold shift is the vacuum step of a blank, which is the same stack with a layer of HfO₂, less this stack's.", "check_against_measurements": "This method missed its check: for six elements, differences between mean shifts were 0.32 V off, where 0.25 was allowed and predicting no change gives 0.44. That supports a large change's direction, and not its size. The other quantities are unchecked. No measured shift was compared for Na. Measured with Ti alone, in other stacks: about +0.25 V for 1 nm of its oxide (Maeng et al., Applied Physics Letters 96, 082905, 2010).", "limits": "There is no silicon channel, gate metal or fixed charge, and the layer was put at the interface by hand. The potentials have no explicit long-range electrostatics. PET-MAD's energies favour large dipoles more than r²SCAN's do, so it probably exaggerates differences between layers. The slab's free faces can set its gap. The melt's height is fixed by an assumed volume for each oxide, which the added thickness mostly repeats.", "note": "This is one small glass. Its step scatters from glass to glass by 0.6 to 1.2 V, depending on the layer, so only the mean of many is a prediction. A state's shares are as the DFT code divides it among the atoms, and another division would give other shares.", "zero_of_the_shifts": "The blank only adds HfO₂ to HfO₂, which should shift nothing, yet its vacuum step lies 0.26 ± 0.05 V from that of the stack with no layer, for an unknown cause. So the zero of these shifts is unsure by about that much, and those from the blank were mostly more negative than the measured ones.", "threshold_shift_of_all_cells_V": {"mean": -1.309, "standard_error": 0.075, "cells": 128, "mean_from_the_stack_with_no_layer": -1.045}, "r2SCAN": {"vacuum_step_hafnia_less_silica_eV": 1.38, "slab_gap_eV": 2.877, "highest_filled_state_shares": {"O": 0.95, "Si": 0.0, "Hf": 0.04, "Na": 0.0, "Ti": 0.0}, "lowest_empty_state_shares": {"O": 0.67, "Si": 0.22, "Hf": 0.0, "Na": 0.11, "Ti": 0.0}, "threshold_shift_V": -2.609, "largest_force_left_eV_per_angstrom": 0.062, "dopants": {"Na": {"effective_coordination_number": 4.14, "oxygen_bond_angstrom": 2.391, "share_of_its_oxygens_on_Si": 0.33, "share_of_its_oxygens_on_Hf": 0.71}, "Ti": {"effective_coordination_number": 4.65, "oxygen_bond_angstrom": 1.915, "share_of_its_oxygens_on_Si": 0.1, "share_of_its_oxygens_on_Hf": 0.9}}, "Si_O_Si_bridges": 46, "oxygens_on_one_Si": 4, "O_O_bonds": 0}, "structure_from_the_learned_potentials": {"cell_angstrom": [10.5, 10.5, 28.0], "elements": "O Si O O Si Si O O O O O Si O Si O Si O O Si O O O O Si Si O Si O Si O Si O O O Si Si O O Si O O O Si O Si O Si Si Si O O O Si Si O O O Si O O O O O O O Si O O O O O O O O O Hf Hf O O O O O O O O Hf O O O O O O O Hf O O O O O O Hf Hf O O O O Hf O Hf Hf O O O Hf Hf O O O O Hf O O O Hf O Hf O O O Hf Hf Hf O Hf O Hf O Hf Hf Hf Hf O O Hf O Na O O O Na O O O Na Na Ti Na Na Ti", "tags": "100000110010011000101101101111001010101110010001001100001110001000001010212211122222122112221212211112211111122111121221112122222222221111221111111111111111111", "positions_angstrom": [[8.439, 9.31, 9.453], [5.124, 1.172, 6.053], [5.323, 3.706, 8.391], [8.865, 1.651, 5.756], [7.66, 2.62, 6.275], [10.136, 1.412, 6.726], [7.846, 1.259, 12.175], [3.523, 0.373, 10.37], [8.237, 4.099, 6.022], [4.528, 6.225, 8.397], [9.015, 7.649, 14.085], [8.641, 9.618, 7.883], [7.549, 8.554, 5.031], [3.539, 0.916, 11.919], [3.02, 2.498, 11.836], [0.167, 6.698, 8.417], [8.772, 8.165, 7.181], [3.753, 8.69, 8.858], [2.784, 9.954, 9.258], [9.89, 0.076, 7.604], [9.806, 4.311, 9.955], [5.122, 1.092, 12.365], [0.75, 8.021, 7.621], [9.197, 7.502, 12.517], [0.945, 8.221, 10.858], [2.434, 0.303, 7.916], [7.28, 8.67, 10.4], [2.232, 7.684, 11.629], [2.317, 3.498, 10.762], [3.342, 4.331, 9.818], [5.025, 7.752, 8.441], [9.002, 6.321, 5.212], [6.236, 1.889, 10.125], [10.246, 2.674, 7.754], [9.37, 1.785, 11.861], [6.013, 2.256, 8.588], [0.209, 1.121, 12.404], [3.163, 4.462, 6.993], [10.319, 2.822, 9.368], [1.317, 4.454, 11.65], [6.416, 9.874, 10.986], [3.552, 1.296, 5.672], [1.809, 5.321, 6.691], [2.764, 10.477, 12.97], [9.44, 5.14, 6.241], [1.423, 5.681, 8.244], [2.34, 0.419, 6.307], [10.189, 4.582, 11.569], [8.935, 7.883, 5.572], [7.305, 10.165, 7.158], [1.381, 9.44, 9.888], [9.429, 3.374, 12.334], [4.047, 4.688, 8.385], [1.264, 8.144, 6.072], [5.156, 1.198, 7.691], [0.493, 4.634, 5.971], [6.292, 7.723, 9.486], [6.439, 0.928, 11.443], [9.422, 1.772, 10.199], [9.471, 5.82, 7.718], [0.996, 1.225, 5.901], [10.416, 8.448, 5.168], [9.656, 5.946, 12.208], [2.024, 6.709, 5.825], [6.22, 2.295, 5.563], [6.49, 9.203, 6.11], [7.465, 2.416, 7.879], [5.609, 8.139, 6.965], [0.05, 7.137, 9.939], [2.268, 9.375, 5.784], [1.377, 2.654, 9.748], [5.518, 10.246, 5.375], [4.414, 5.068, 22.919], [5.69, 5.104, 19.247], [6.898, 10.317, 21.151], [8.373, 3.318, 22.538], [6.806, 4.943, 17.192], [7.773, 9.345, 18.942], [1.137, 8.969, 14.651], [1.648, 3.314, 21.152], [4.416, 8.566, 22.916], [6.895, 3.319, 21.156], [9.621, 3.326, 20.951], [4.416, 1.567, 22.916], [10.366, 10.205, 17.115], [5.783, 5.068, 21.446], [4.374, 10.32, 20.959], [5.754, 3.316, 17.324], [0.663, 3.287, 17.383], [1.648, 6.814, 21.155], [1.974, 1.562, 22.966], [9.668, 1.57, 22.904], [8.548, 1.738, 18.537], [0.535, 5.065, 21.438], [7.55, 9.691, 15.906], [7.228, 8.569, 22.967], [1.973, 5.062, 22.968], [0.513, 1.338, 19.271], [3.158, 1.981, 18.238], [5.474, 1.576, 19.403], [1.435, 1.25, 17.432], [0.538, 8.564, 21.435], [4.37, 6.82, 20.96], [8.368, 5.418, 18.712], [10.305, 8.574, 11.969], [3.083, 4.538, 16.209], [1.776, 5.031, 17.633], [3.113, 6.875, 17.353], [9.334, 9.046, 15.633], [0.538, 1.564, 21.434], [7.229, 1.567, 22.966], [4.166, 8.147, 14.76], [8.653, 7.628, 17.115], [9.402, 10.447, 18.9], [4.506, 3.297, 18.839], [1.974, 8.566, 22.966], [5.43, 10.293, 17.223], [6.897, 6.817, 21.156], [1.651, 10.315, 21.149], [4.144, 6.213, 15.617], [5.898, 5.326, 15.41], [5.764, 6.886, 17.345], [9.667, 5.07, 22.912], [9.434, 3.543, 18.512], [9.668, 8.566, 22.907], [8.374, 6.816, 22.539], [4.368, 3.323, 20.961], [9.621, 6.818, 20.95], [7.226, 5.067, 22.969], [3.119, 3.313, 22.545], [8.375, 10.316, 22.536], [5.786, 1.567, 21.444], [9.624, 10.318, 20.95], [3.121, 10.314, 22.542], [0.029, 8.43, 19.265], [2.576, 8.014, 13.629], [3.157, 4.928, 19.074], [4.402, 6.668, 18.881], [3.12, 6.814, 22.545], [5.786, 8.568, 21.444], [6.729, 8.723, 17.468], [0.37, 6.415, 17.172], [0.329, 5.116, 19.298], [4.273, 0.027, 18.773], [7.876, 7.712, 11.548], [2.401, 3.653, 14.282], [1.65, 1.346, 15.316], [5.113, 8.595, 19.238], [9.67, 0.207, 14.548], [1.466, 8.396, 17.35], [2.641, 10.128, 17.712], [8.468, 3.932, 16.73], [2.656, 6.152, 14.156], [4.013, 10.319, 15.478], [7.082, 1.517, 16.777], [9.721, 6.771, 18.662], [7.594, 5.328, 9.187], [9.405, 5.722, 15.481], [0.846, 0.314, 14.047]]}, "structure_after_r2SCAN": {"cell_angstrom": [10.5, 10.5, 28.0], "elements": "O Si O O Si Si O O O O O Si O Si O Si O O Si O O O O Si Si O Si O Si O Si O O O Si Si O O Si O O O Si O Si O Si Si Si O O O Si Si O O O Si O O O O O O O Si O O O O O O O O O Hf Hf O O O O O O O O Hf O O O O O O O Hf O O O O O O Hf Hf O O O O Hf O Hf Hf O O O Hf Hf O O O O Hf O O O Hf O Hf O O O Hf Hf Hf O Hf O Hf O Hf Hf Hf Hf O O Hf O Na O O O Na O O O Na Na Ti Na Na Ti", "tags": "100000110010011000101101101111001010101110010001001100001110001000001010212211122222122112221212211112211111122111121221112122222222221111221111111111111111111", "positions_angstrom": [[8.421, 9.358, 9.453], [5.124, 1.172, 6.053], [5.323, 3.706, 8.391], [8.865, 1.651, 5.756], [7.66, 2.62, 6.275], [10.136, 1.412, 6.726], [7.781, 1.314, 12.154], [3.506, 0.362, 10.359], [8.237, 4.099, 6.022], [4.528, 6.225, 8.397], [8.832, 7.676, 14.012], [8.641, 9.618, 7.883], [7.549, 8.554, 5.031], [3.482, 0.916, 11.909], [2.996, 2.496, 11.803], [0.167, 6.698, 8.417], [8.772, 8.165, 7.181], [3.753, 8.69, 8.858], [2.768, 9.945, 9.26], [9.89, 0.076, 7.604], [9.823, 4.346, 9.96], [5.06, 1.093, 12.363], [0.75, 8.021, 7.621], [9.168, 7.496, 12.49], [0.92, 8.226, 10.807], [2.434, 0.303, 7.916], [7.261, 8.711, 10.39], [2.233, 7.661, 11.483], [2.296, 3.497, 10.751], [3.314, 4.33, 9.798], [5.025, 7.752, 8.441], [9.002, 6.321, 5.212], [6.186, 1.848, 10.112], [10.246, 2.674, 7.754], [9.304, 1.792, 11.808], [6.013, 2.256, 8.588], [0.155, 1.079, 12.226], [3.163, 4.462, 6.993], [10.283, 2.847, 9.365], [1.32, 4.464, 11.65], [6.401, 9.867, 11.042], [3.552, 1.296, 5.672], [1.809, 5.321, 6.691], [2.659, 10.487, 12.914], [9.44, 5.14, 6.241], [1.423, 5.681, 8.244], [2.34, 0.419, 6.307], [10.2, 4.573, 11.582], [8.935, 7.883, 5.572], [7.305, 10.165, 7.158], [1.332, 9.456, 9.841], [9.421, 3.366, 12.318], [4.047, 4.688, 8.385], [1.264, 8.144, 6.072], [5.156, 1.198, 7.691], [0.493, 4.634, 5.971], [6.291, 7.767, 9.468], [6.38, 0.934, 11.462], [9.315, 1.829, 10.141], [9.471, 5.82, 7.718], [0.996, 1.225, 5.901], [10.416, 8.448, 5.168], [9.628, 5.938, 12.189], [2.024, 6.709, 5.825], [6.22, 2.295, 5.563], [6.49, 9.203, 6.11], [7.465, 2.416, 7.879], [5.609, 8.139, 6.965], [-0.024, 7.161, 9.914], [2.268, 9.375, 5.784], [1.337, 2.659, 9.748], [5.518, 10.246, 5.375], [3.95, 5.253, 22.72], [5.241, 5.289, 19.051], [6.434, 10.502, 20.952], [7.909, 3.502, 22.339], [6.442, 5.091, 17.055], [7.29, 9.589, 18.672], [1.049, 9.066, 14.597], [1.185, 3.499, 20.953], [3.952, 8.751, 22.716], [6.432, 3.503, 20.957], [9.157, 3.51, 20.752], [3.953, 1.752, 22.717], [9.903, 10.376, 16.913], [5.32, 5.253, 21.247], [3.91, 10.504, 20.76], [5.366, 3.493, 17.165], [0.277, 3.481, 17.154], [1.185, 6.998, 20.956], [1.51, 1.747, 22.767], [9.204, 1.754, 22.705], [8.097, 1.909, 18.356], [0.071, 5.249, 21.238], [7.118, 9.814, 15.67], [6.764, 8.753, 22.768], [1.509, 5.246, 22.768], [0.044, 1.571, 19.058], [2.725, 2.151, 18.038], [5.02, 1.77, 19.193], [1.016, 1.431, 17.273], [0.074, 8.748, 21.236], [3.906, 7.004, 20.761], [7.962, 5.536, 18.564], [10.324, 8.539, 11.979], [2.838, 4.626, 16.209], [1.366, 5.246, 17.473], [2.671, 7.035, 17.163], [8.888, 9.163, 15.544], [0.075, 1.748, 21.236], [6.765, 1.751, 22.767], [3.984, 8.187, 14.594], [8.15, 7.741, 16.951], [8.943, 10.626, 18.72], [4.052, 3.495, 18.631], [1.51, 8.75, 22.767], [4.96, 10.447, 17.0], [6.434, 7.002, 20.957], [1.187, 10.499, 20.95], [3.869, 6.29, 15.518], [5.629, 5.455, 15.213], [5.293, 7.014, 17.134], [9.203, 5.254, 22.713], [9.052, 3.67, 18.339], [9.205, 8.75, 22.708], [7.91, 7.0, 22.34], [3.905, 3.507, 20.762], [9.157, 7.003, 20.751], [6.763, 5.252, 22.77], [2.655, 3.498, 22.346], [7.911, 10.5, 22.337], [5.322, 1.751, 21.245], [9.16, 10.502, 20.751], [2.657, 10.498, 22.343], [-0.445, 8.608, 19.048], [2.398, 8.056, 13.519], [2.695, 5.134, 18.949], [3.947, 6.84, 18.708], [2.657, 6.998, 22.346], [5.323, 8.752, 21.245], [6.236, 8.879, 17.253], [-0.072, 6.598, 16.974], [-0.082, 5.304, 19.093], [3.843, 0.215, 18.59], [7.906, 7.658, 11.426], [2.07, 3.633, 14.387], [1.314, 1.455, 15.158], [4.695, 8.769, 19.016], [9.405, 0.136, 14.248], [1.046, 8.561, 17.137], [2.18, 10.293, 17.579], [8.083, 4.062, 16.568], [2.34, 6.217, 14.078], [3.465, 10.358, 15.368], [6.591, 1.678, 16.664], [9.291, 6.923, 18.493], [7.857, 5.738, 9.78], [9.005, 5.775, 15.357], [0.626, 0.303, 13.939]]}, "run_times": ["melt and quench of 2 cells with the learned potential PET-MAD, 64 runs (159 atoms): 2,550 to 6,234 s each on 4 vCPUs (AMD EPYC, Intel Xeon).", "r²SCAN relaxation, 128 runs (159 atoms): 99 to 938 s each on 16 vCPUs (AMD EPYC, Intel Xeon).", "HSE06 single point, 4 runs (159 atoms): 542 to 815 s each on 16 vCPUs (AMD EPYC, Intel Xeon)."]}